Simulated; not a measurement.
{"formula": "Cs2Rb3AuP2", "space_group": "P6_3/mmc", "property": "Bader charges", "method": {"name": "r²SCAN+rVV10, with Bader's analysis of the density", "program": "our DFT code", "known_error": "In our tests on over 100 crystals, our DFT code's and VASP's mean charges of an element differed by 0.01 e in the median, and by about 0.3 e at most, in perchlorates, where our DFT code's match a calculation with all the electrons."}, "notes": ["A Bader charge is not an oxidation state: in a salt it's usually smaller, and in an alloy it also counts how the atoms share the space.", "Our own script averages the atoms' charges, and gives any maximum of the density on a bond between two like atoms of a non-metal or metalloid to those atoms.", "The values leave out spin–orbit coupling."], "caution": "The crystal's structure or ground state is in some doubt; see the notes after the results.", "structure": {"cell": {"a": 5.886, "c": 19.767}, "sites": [["Cs", "4f", "1/3", "2/3", 0.049], ["Rb", "2c", "1/3", "2/3", 0.25], ["Rb", "4e", 0, 0, 0.1527], ["Au", "2d", "1/3", "2/3", 0.75], ["P", "4f", "1/3", "2/3", 0.6292]], "relaxed_in": "r²SCAN+rVV10", "starting_structure": "a calculated one, made by putting other elements into a structure from the Materials Project or the Crystallography Open Database and relaxing it with the learned potential PET-OMat"}, "values": {"mean_charges_e": {"Cs": 0.65, "Rb": 0.73, "Au": -0.72, "P": -1.37}, "mean_basin_volumes_Å3": {"Cs": 41.8, "Rb": 30.1, "Au": 34.8, "P": 42.4}}, "ground_state": {"method": "r²SCAN+rVV10", "program": "our DFT code", "energy_above_hull_meV_per_atom": 1, "magnetic_order": "none"}, "notes_on_the_results": {"notes": ["The remaining notes are on the crystal's structure and ground state.", "In r²SCAN+rVV10, a gap as narrow as this crystal's is often half the real one, or less."]}, "run_times": {"this_property": ["Our DFT code, r²SCAN+rVV10 single point with Bader charges (16 atoms, 98 k-points): 45 s on 4 vCPUs (Intel Xeon)."]}}